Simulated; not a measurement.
{"formula": "Cu3Al4PaO12", "space_group": "Im-3", "property": "relaxed structure and formation energy", "method": {"name": "r²SCAN", "program": "dft", "known_error": "On compounds of Pa to Cm in our tests, with or without rVV10, it missed over 50 measured formation enthalpies by 0.07 to 0.08 eV per atom and 147 volumes by 2.2% on average. Its competing phases and elements may have used any of our builds. Put on one zero, their energies agreed within 0.13 meV per atom in nine of ten, but about one magnetic run in fifty ended in another state."}, "notes": ["A learned potential took the relaxation's first steps, and DFT finished it. No distortion of lower symmetry was looked for, except any that an order of spins or orbitals brings, so the crystal may be unstable against one.", "The values with spin–orbit coupling rest on a further run, with no atom moved and the spins started along c. All the others leave it out. With Pa to Cm we haven't tested the coupling's effect on the formation energy against measurement, and it can differ much between functionals and between programs.", "The hull is built from a list of measured and predicted phases of these elements, in the same method. Most of those were relaxed by a learned potential and then loosely by DFT, which in a few left the potential's cell as it was.", "In our tests the cohesive energies of 22 transition metals missed by 0.4 eV per atom on average, and a compound carries its elements' errors in proportion.", "In our tests the cohesive energies of Th to Cm missed by up to 1 eV per atom.", "The states at the Fermi level are averaged over about 0.1 eV.", "The formation energy is relative to fcc Cu, fcc Al, tetragonal Pa and O₂ molecules.", "Our list of phases has no other structure of this formula, so none was compared.", "Few compounds of Pa have been made, so a missing competing phase is likelier than usual.", "Protactinium has no stable isotope, so this crystal is radioactive.", "Without a U, r²SCAN can turn an insulating oxide or halide with moments into a metal.", "r²SCAN can give a metal moments that are too large, or that the real one lacks, and can choose the wrong order."], "caution": "Some of these results are doubtful; see the notes after them.", "values": {"formation_energy_eV_per_atom": -2.52, "energy_above_hull_meV_per_atom": 40, "cohesive_energy_eV_per_atom": 5.85, "band_gap_eV": 0.0, "states_at_fermi_level_per_eV_per_atom": 0.63, "unenhanced_sommerfeld_coefficient_mJ_per_K2_per_mol_of_atoms": 1.5, "density_g_per_cm3": 6.52, "volume_Å3_per_atom": 9.18, "magnetic_order": "ferromagnetic", "kind_of_order_is_decided_in_this_method": false, "net_moment_μB_per_formula_unit": 2.0, "formation_energy_with_spin_orbit_eV_per_atom": -2.524, "band_gap_with_spin_orbit_eV": 0.0, "states_at_fermi_level_with_spin_orbit_per_eV_per_atom": 0.64, "dimensions_of_bonding": 3, "is_polar": false, "nearest_neighbours_Å": {"Al–O": 1.89, "Cu–O": 1.94, "Pa–O": 2.46}, "neighbours": {"Cu": "8 O (4 at 1.94 and 4 at 2.74 Å) [CuO₄ square, angles 82 to 98°; 4 more O at 3.14 Å]", "Al": "6 O at 1.89 Å [AlO₆ octahedron, angles 87 to 93°]", "Pa": "12 O at 2.46 Å [PaO₁₂ icosahedron]", "O": "2 Al at 1.89 Å, 2 Cu at 1.94 and 2.74 Å and 1 Pa at 2.46 Å"}, "shortest_distances_of_other_pairs_Å": {"Cu–Al": 3.1, "Al–Pa": 3.1, "Cu–Cu": 3.58, "Cu–Pa": 3.58, "Al–Al": 3.58}, "lowest_mixture_of_other_formulas": [{"formula": "Al2O3", "space_group": "R-3c", "share_of_atoms": 0.5, "formation_energy_eV_per_atom": -3.308, "structure_is_from": "the Materials Project"}, {"formula": "Cu3O4", "space_group": "P2_1/c", "share_of_atoms": 0.175, "formation_energy_eV_per_atom": -0.668, "structure_is_by_analogy": true}, {"formula": "Pa2O5", "space_group": "R-3m", "share_of_atoms": 0.175, "formation_energy_eV_per_atom": -3.848, "structure_is_from": "our own calculations"}, {"formula": "CuO", "space_group": "C2/c", "share_of_atoms": 0.15, "formation_energy_eV_per_atom": -0.771, "structure_is_from": "the Materials Project"}], "energy_above_that_mixture_meV_per_atom": 40}, "structure": {"cell": {"a": 7.162}, "sites": [["Cu", "6b", 0, 0.5, 0.5], ["Al", "8c", 0.25, 0.25, 0.25], ["Pa", "2a", 0, 0, 0], ["O", "24g", 0, 0.1766, 0.2952]], "relaxed_in": "r²SCAN", "before_relaxation": {"source": "a calculated one from the Alexandria database", "space_group": "Im-3", "cell": {"a": 7.231}, "sites": [["Cu", "6b", 0, 0.5, 0.5], ["Al", "8c", 0.25, 0.25, 0.25], ["Pa", "2a", 0, 0, 0], ["O", "24g", 0, 0.1763, 0.294]]}}, "notes_on_the_results": {"notes": ["Through its 8 O, Cu shares edges with 4 Cu, 8 Al and 2 Pa, and corners with 4 Pa. Through its 6 O, Al shares faces with 2 Pa, edges with 6 Cu, and corners with 6 Al (Al–O–Al 142°). Through its 12 O, Pa shares faces with 8 Al, edges with 6 Cu, and corners with 12 Cu.", "The magnetic order is undecided, since the lowest states are too close to rank with confidence.", "Its Fermi level lies about 0.1 eV above a gap of about 0.6 eV, with 2 electrons between them for every 20 atoms, and less than 0.1 eV below a gap of about 1.1 eV, with 1 hole between them for every 20 atoms."]}, "run_times": {"relaxation_and_ground_state": ["The learned potential PET-MAD, first guess at the structure, which DFT may not use (20 atoms): 19 s on 4 vCPUs (AMD EPYC).", "r²SCAN single point, 5 runs (20 atoms): from 4 s (5×5×5 k-mesh, light settings) to 10 s (5×5×5 k-mesh, spin-polarised, light settings) on 4 vCPUs (AMD EPYC), summing to 34 s.", "r²SCAN single point, 4 runs (spin-polarised): from 8 s to 21 s (both of those: 40 atoms, 54 k-points, light settings) on 16 vCPUs, summing to 57 s.", "r²SCAN relaxation (20 atoms, 6×6×6 k-mesh, spin-polarised, 5 steps): 7 s on 16 vCPUs (AMD EPYC).", "r²SCAN single point with band energies, 2 runs (20 atoms, 8×8×8 k-mesh, spin-polarised): 8 s (bands at 40 k-points) and 9 s (bands at 90 k-points) on 16 vCPUs (AMD EPYC).", "r²SCAN single point with density of states (20 atoms, 5×5×5 k-mesh, 10×10×10 k-mesh for the density of states, spin-polarised): 14 s on 16 vCPUs (Intel Xeon).", "r²SCAN+SOC single point with density of states (20 atoms, 5×5×5 k-mesh, 10×10×10 k-mesh for the density of states): 42 s on 16 vCPUs (AMD EPYC).", "Together these used 40 vCPU-minutes."]}}